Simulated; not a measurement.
{"material": "amorphous SiO₂/largely crystalline HfO₂ with an oxide layer of 75% Al and 25% W", "family": "dipole layers between amorphous silica and largely crystalline hafnia", "design": {"dopant": "W", "codopant": "Al", "share": 75}, "added_cations_1e14_per_cm2": {"Al": 5.44, "W": 1.81}, "method": "Learned potentials made this structure. NEP89 quenched the two films, and PET-MAD relaxed them, and then, with every mass set to 25 u, melted the middle of the stack at 5000 K, held it at 3200 K for 4.5 ps, cooled it to 1400 K in 9 ps and then to 100 K, and relaxed it. r²SCAN at 500 eV (PAW, Γ point, dipole correction) then relaxed it for up to 12 steps, towards 0.12 eV/Å. Atoms tagged 0 stayed where the potentials put them, and those tagged 2 moved as one body. The undoped stacks' and crystalline oxides' values were calculated beforehand in the DFT code, with the same PAW files. A threshold shift is the vacuum step of a blank, which is the same stack with a layer of HfO₂, less this stack's.", "check_against_measurements": "This method missed its check: for six elements, differences between mean shifts were 0.32 V off, where 0.25 was allowed and predicting no change gives 0.44. That supports a large change's direction, and not its size. The other quantities are unchecked. Measured with Al alone, in other stacks: +40 mV for each 10¹⁴/cm² (Suarez-Segovia et al., IEEE Electron Device Letters), and +0.12 V for 0.56 nm of its oxide (Zheng et al., IEEE Transactions on Electron Devices, 2022). No measured shift was compared for W.", "limits": "There is no silicon channel, gate metal or fixed charge, and the layer was put at the interface by hand. The potentials have no explicit long-range electrostatics. PET-MAD's energies favour large dipoles more than r²SCAN's do, so it probably exaggerates differences between layers. The slab's free faces can set its gap. The melt's height is fixed by an assumed volume for each oxide, which the added thickness mostly repeats.", "note": "This is one small glass. Its step scatters from glass to glass by 0.6 to 1.2 V, depending on the layer, so only the mean of many is a prediction. A state's shares are as the DFT code divides it among the atoms, and another division would give other shares.", "zero_of_the_shifts": "The blank only adds HfO₂ to HfO₂, which should shift nothing, yet its vacuum step lies 0.26 ± 0.05 V from that of the stack with no layer, for an unknown cause. So the zero of these shifts is unsure by about that much, and those from the blank were mostly more negative than the measured ones.", "threshold_shift_of_all_cells_V": {"mean": 0.065, "standard_error": 0.077, "cells": 125, "mean_from_the_stack_with_no_layer": 0.329}, "r2SCAN": {"vacuum_step_hafnia_less_silica_eV": -1.753, "slab_gap_eV": 3.057, "highest_filled_state_shares": {"O": 0.95, "Si": 0.03, "Hf": 0.0, "Al": 0.01, "W": 0.0}, "lowest_empty_state_shares": {"O": 0.36, "Si": 0.01, "Hf": 0.03, "Al": 0.01, "W": 0.59}, "threshold_shift_V": -0.069, "largest_force_left_eV_per_angstrom": 0.103, "dopants": {"Al": {"effective_coordination_number": 4.06, "oxygen_bond_angstrom": 1.783, "share_of_its_oxygens_on_Si": 0.29, "share_of_its_oxygens_on_Hf": 0.62}, "W": {"effective_coordination_number": 4.54, "oxygen_bond_angstrom": 1.828, "share_of_its_oxygens_on_Si": 0.3, "share_of_its_oxygens_on_Hf": 0.4}}, "Si_O_Si_bridges": 43, "oxygens_on_one_Si": 10, "O_O_bonds": 0}, "structure_from_the_learned_potentials": {"cell_angstrom": [10.5, 10.5, 29.0], "elements": "O O Si O O O O O O Si Si Si Si O O Si O Si O O O Si Si O O Si O O Si O O O O Si O Si Si O O Si O O O O O O O O Si O O O Si O O O O Si Si Si Si O Si Si O O O O O Si O O Hf O O Hf O Hf Hf O O O Hf Hf O O Hf O Hf O Hf O O O Hf O Hf O O O O O Hf O O O O O O O O O O O O O O O O Hf O O Hf Hf O O O Hf O O Hf Hf O O O Hf O O Hf Hf O Hf Hf Hf O O Al Al O O O O O O W Al O O O Al O W O Al O O Al", "tags": "11001001010010001110111011101010100111100110100101100101011000010011101021212121212121112222221211111221222211121111211111121122221122221221212211111111111111111111111", "positions_angstrom": [[1.168, 4.518, 12.189], [4.338, 8.452, 10.03], [0.344, 5.976, 6.292], [9.718, 9.804, 5.481], [5.389, 2.049, 10.221], [4.152, 6.838, 7.979], [7.251, 0.693, 5.365], [9.404, 3.973, 11.052], [0.529, 8.757, 7.599], [0.054, 7.969, 10.639], [0.458, 9.596, 8.971], [3.5, 6.407, 6.552], [7.099, 5.298, 13.214], [6.832, 5.11, 6.842], [0.654, 3.058, 8.024], [5.507, 4.121, 6.71], [6.865, 10.423, 9.845], [1.259, 9.181, 12.881], [7.938, 5.444, 9.286], [6.113, 8.684, 7.985], [2.946, 2.244, 9.049], [4.352, 3.023, 9.473], [8.802, 5.447, 10.671], [4.323, 5.068, 6.095], [2.668, 9.221, 12.163], [6.006, 0.764, 10.932], [5.918, 4.381, 12.536], [5.189, 3.599, 8.218], [1.316, 2.064, 9.099], [5.562, 2.706, 5.838], [7.922, 5.918, 11.931], [8.28, 10.356, 7.568], [0.346, 8.015, 12.222], [6.818, 10.139, 8.251], [4.544, 0.043, 5.449], [2.104, 5.032, 13.393], [4.361, 4.257, 12.14], [10.029, 6.48, 10.363], [9.641, 9.145, 9.9], [5.759, 1.071, 6.002], [3.595, 9.379, 7.599], [6.49, 6.427, 14.15], [10.463, 2.473, 13.147], [9.48, 6.137, 7.222], [3.627, 2.996, 12.795], [8.721, 3.647, 7.572], [3.735, 7.748, 5.59], [1.412, 8.607, 9.908], [0.486, 8.895, 5.965], [0.868, 2.332, 10.632], [1.347, 8.849, 14.529], [1.92, 6.02, 6.77], [4.563, 8.34, 8.403], [0.24, 10.448, 12.858], [1.916, 9.595, 5.52], [4.086, 4.227, 10.53], [0.292, 7.362, 5.396], [4.18, 8.946, 11.598], [0.541, 1.154, 13.908], [8.717, 0.44, 6.097], [3.476, 9.358, 5.971], [0.119, 4.393, 5.813], [10.071, 3.192, 6.808], [0.203, 3.3, 11.75], [9.642, 1.796, 6.095], [0.574, 0.648, 8.595], [9.175, 7.43, 14.312], [4.799, 10.442, 11.582], [2.173, 1.04, 14.012], [8.234, 5.179, 7.709], [10.308, 8.307, 16.641], [5.866, 0.78, 7.598], [6.679, 5.966, 22.108], [3.936, 9.685, 15.398], [4.93, 7.079, 21.817], [6.539, 6.902, 17.801], [6.678, 4.593, 23.58], [4.921, 4.283, 19.422], [1.432, 3.302, 23.208], [2.361, 8.999, 17.634], [3.181, 4.593, 23.579], [6.686, 0.246, 19.853], [8.43, 8.552, 23.204], [10.126, 1.868, 17.493], [1.433, 9.807, 21.622], [10.273, 0.513, 20.0], [8.324, 4.406, 19.442], [1.794, 3.767, 17.462], [3.179, 5.966, 22.106], [3.179, 9.843, 23.58], [10.18, 0.719, 22.104], [10.18, 4.595, 23.581], [3.18, 2.152, 23.635], [6.68, 7.402, 23.633], [1.525, 9.906, 19.434], [1.431, 4.557, 21.625], [9.932, 6.995, 18.197], [10.098, 3.305, 18.956], [4.8, 5.715, 17.907], [7.827, 2.938, 16.994], [6.661, 9.59, 13.999], [8.428, 4.557, 21.626], [8.43, 3.302, 23.208], [10.039, 5.705, 19.934], [10.18, 2.154, 23.632], [3.179, 7.402, 23.631], [4.93, 1.831, 21.818], [10.18, 7.405, 23.632], [6.779, 3.108, 19.509], [1.434, 6.317, 18.345], [5.217, 8.067, 18.755], [8.428, 9.807, 21.62], [8.596, 0.67, 18.005], [5.972, 8.082, 16.143], [3.244, 5.709, 19.988], [3.186, 0.535, 19.99], [8.429, 7.082, 21.817], [4.854, 2.826, 17.917], [8.193, 1.755, 14.512], [2.232, 10.406, 16.031], [3.042, 8.486, 19.997], [8.29, 5.699, 17.84], [6.564, 1.649, 17.935], [6.68, 0.716, 22.108], [8.027, 8.158, 18.5], [3.022, 3.249, 19.502], [10.179, 9.845, 23.574], [1.431, 8.552, 23.204], [4.93, 9.804, 21.623], [1.431, 1.834, 21.818], [8.653, 9.818, 19.507], [1.421, 4.539, 19.423], [4.931, 4.555, 21.623], [6.681, 2.152, 23.634], [6.68, 9.843, 23.579], [4.93, 8.55, 23.207], [3.521, 5.516, 12.809], [8.43, 1.833, 21.817], [3.18, 0.716, 22.109], [3.272, 7.194, 18.538], [1.43, 7.082, 21.816], [4.745, 9.793, 19.618], [10.179, 5.967, 22.109], [4.931, 3.301, 23.206], [4.903, 8.055, 12.701], [0.11, 5.847, 16.261], [3.381, 2.291, 14.385], [8.449, 3.304, 15.377], [1.352, 6.273, 14.112], [1.475, 0.992, 17.912], [6.927, 1.171, 12.222], [3.146, 1.777, 16.153], [5.176, 1.787, 14.317], [8.054, 4.427, 14.173], [6.69, 0.894, 14.08], [5.373, 9.772, 16.35], [5.002, 0.146, 17.852], [6.639, 5.694, 19.869], [10.392, 8.576, 19.386], [1.011, 4.321, 16.005], [6.572, 0.547, 16.074], [0.16, 7.372, 15.108], [10.124, 3.26, 15.959], [3.048, 2.46, 17.812], [2.186, 3.978, 14.695], [0.23, 0.807, 15.504], [5.842, 7.993, 14.172]]}, "structure_after_r2SCAN": {"cell_angstrom": [10.5, 10.5, 29.0], "elements": "O O Si O O O O O O Si Si Si Si O O Si O Si O O O Si Si O O Si O O Si O O O O Si O Si Si O O Si O O O O O O O O Si O O O Si O O O O Si Si Si Si O Si Si O O O O O Si O O Hf O O Hf O Hf Hf O O O Hf Hf O O Hf O Hf O Hf O O O Hf O Hf O O O O O Hf O O O O O O O O O O O O O O O O Hf O O Hf Hf O O O Hf O O Hf Hf O O O Hf O O Hf Hf O Hf Hf Hf O O Al Al O O O O O O W Al O O O Al O W O Al O O Al", "tags": "11001001010010001110111011101010100111100110100101100101011000010011101021212121212121112222221211111221222211121111211111121122221122221221212211111111111111111111111", "positions_angstrom": [[1.202, 4.617, 12.05], [4.36, 8.501, 10.016], [0.344, 5.976, 6.292], [9.718, 9.804, 5.481], [5.368, 2.07, 10.213], [4.152, 6.838, 7.979], [7.251, 0.693, 5.365], [9.404, 4.025, 10.994], [0.529, 8.757, 7.599], [0.076, 7.991, 10.62], [0.458, 9.596, 8.971], [3.5, 6.407, 6.552], [7.118, 5.371, 13.112], [6.832, 5.11, 6.842], [0.654, 3.058, 8.024], [5.507, 4.121, 6.71], [6.895, 10.441, 9.83], [1.302, 9.314, 12.771], [7.936, 5.486, 9.27], [6.113, 8.684, 7.985], [2.953, 2.217, 9.01], [4.333, 3.021, 9.442], [8.823, 5.505, 10.629], [4.323, 5.068, 6.095], [2.711, 9.335, 12.068], [6.063, 0.818, 10.899], [5.957, 4.49, 12.368], [5.189, 3.599, 8.218], [1.326, 2.058, 9.076], [5.562, 2.706, 5.838], [7.963, 6.036, 11.874], [8.28, 10.356, 7.568], [0.381, 8.105, 12.198], [6.818, 10.139, 8.251], [4.544, 0.043, 5.449], [2.146, 5.137, 13.246], [4.395, 4.351, 12.01], [10.078, 6.501, 10.336], [9.644, 9.152, 9.894], [5.759, 1.071, 6.002], [3.595, 9.379, 7.599], [6.509, 6.46, 14.098], [10.497, 2.6, 13.076], [9.48, 6.137, 7.222], [3.687, 3.088, 12.681], [8.721, 3.647, 7.572], [3.735, 7.748, 5.59], [1.431, 8.621, 9.889], [0.486, 8.895, 5.965], [0.891, 2.37, 10.599], [1.374, 8.988, 14.409], [1.92, 6.02, 6.77], [4.563, 8.34, 8.403], [0.277, 10.572, 12.712], [1.916, 9.595, 5.52], [4.051, 4.279, 10.423], [0.292, 7.362, 5.396], [4.233, 9.007, 11.572], [0.59, 1.266, 13.774], [8.717, 0.44, 6.097], [3.476, 9.358, 5.971], [0.119, 4.393, 5.813], [10.071, 3.192, 6.808], [0.23, 3.389, 11.662], [9.642, 1.796, 6.095], [0.574, 0.648, 8.595], [9.148, 7.471, 14.131], [4.912, 10.474, 11.617], [2.223, 1.141, 13.844], [8.234, 5.179, 7.709], [10.292, 8.404, 16.409], [5.866, 0.78, 7.598], [6.72, 6.098, 21.862], [3.991, 9.811, 15.191], [4.971, 7.212, 21.571], [6.581, 6.979, 17.598], [6.718, 4.725, 23.334], [4.951, 4.397, 19.198], [1.472, 3.434, 22.962], [2.387, 9.085, 17.419], [3.221, 4.726, 23.333], [6.721, 0.367, 19.607], [8.471, 8.685, 22.958], [10.19, 1.945, 17.325], [1.473, 9.94, 21.375], [10.319, 0.634, 19.75], [8.358, 4.498, 19.185], [1.834, 3.861, 17.27], [3.219, 6.098, 21.86], [3.22, 9.975, 23.334], [10.221, 0.852, 21.858], [10.22, 4.728, 23.335], [3.221, 2.284, 23.389], [6.721, 7.534, 23.387], [1.564, 10.003, 19.212], [1.472, 4.689, 21.378], [9.961, 7.099, 17.964], [10.146, 3.418, 18.774], [4.833, 5.809, 17.663], [7.854, 3.071, 16.884], [6.759, 9.658, 13.858], [8.469, 4.69, 21.379], [8.471, 3.434, 22.962], [10.061, 5.829, 19.694], [10.221, 2.286, 23.386], [3.22, 7.534, 23.384], [4.971, 1.963, 21.572], [10.221, 7.537, 23.386], [6.797, 3.229, 19.342], [1.474, 6.418, 18.114], [5.257, 8.156, 18.542], [8.469, 9.939, 21.374], [8.645, 0.758, 17.781], [6.0, 8.2, 15.971], [3.29, 5.83, 19.754], [3.23, 0.642, 19.76], [8.47, 7.214, 21.57], [4.888, 2.92, 17.735], [8.278, 1.812, 14.428], [2.295, 10.502, 15.854], [3.08, 8.587, 19.767], [8.328, 5.794, 17.592], [6.588, 1.738, 17.777], [6.72, 0.849, 21.861], [8.065, 8.25, 18.293], [3.06, 3.368, 19.308], [10.22, 9.978, 23.328], [1.472, 8.685, 22.958], [4.97, 9.936, 21.377], [1.472, 1.966, 21.571], [8.699, 9.913, 19.266], [1.454, 4.654, 19.193], [4.972, 4.687, 21.376], [6.721, 2.284, 23.388], [6.721, 9.976, 23.333], [4.971, 8.682, 22.96], [3.564, 5.61, 12.668], [8.47, 1.965, 21.57], [3.22, 0.849, 21.862], [3.312, 7.294, 18.302], [1.47, 7.214, 21.569], [4.775, 9.876, 19.394], [10.22, 6.1, 21.862], [4.972, 3.433, 22.96], [4.919, 8.078, 12.661], [0.12, 5.952, 16.048], [3.46, 2.362, 14.239], [8.482, 3.388, 15.258], [1.428, 6.406, 13.954], [1.551, 1.101, 17.729], [7.055, 1.276, 12.112], [3.21, 1.882, 15.978], [5.26, 1.86, 14.164], [8.07, 4.462, 14.027], [6.779, 0.965, 13.953], [5.401, 9.879, 16.172], [4.98, 0.261, 17.649], [6.68, 5.827, 19.616], [10.432, 8.696, 19.137], [1.029, 4.425, 15.829], [6.625, 0.634, 15.944], [0.161, 7.473, 14.882], [10.151, 3.362, 15.828], [3.083, 2.549, 17.636], [2.206, 4.086, 14.538], [0.294, 0.913, 15.366], [5.931, 8.06, 14.068]]}, "run_times": ["melt and quench of 2 cells with the learned potential PET-MAD, 64 runs (167 atoms): 2,477 to 5,431 s each on 4 vCPUs (AMD EPYC, Intel Xeon).", "r²SCAN relaxation, 128 runs (167 atoms): 90 to 1,024 s each on 16 vCPUs (AMD EPYC, Intel Xeon).", "HSE06 single point, 4 runs (167 atoms): 403 to 511 s each on 16 vCPUs (AMD EPYC)."]}